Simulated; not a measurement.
{"property": "core-level binding energies and their shifts (XPS)", "surface": "bare Mo(110)", "species": "Hf(OEt)4 (tetraethoxohafnium), adsorbed whole. Its Hf is bonded to 1 Mo of the surface; 3 of its O are each bonded to 1 Mo of the surface.", "structure_from": "r²SCAN+rVV10 in our DFT code relaxed it, after a search with a learned potential. It's the lowest structure found in which the adsorbate stays whole, and its reactions, which may lead lower, weren't searched for. In that functional it lies at -3.67 eV from the clean slab and the free adsorbate.", "series": ["Core levels after adsorption of compounds of Hf on bare Mo(110), changing the ligands", "Core levels after adsorption of Hf(OEt)4 on the close-packed faces of bare metals, changing the metal", "Core levels after adsorption of Hf(OEt)4 on the metals, nitrides and oxides that meet in selective deposition, changing the surface"], "slab": "The slab was cut from the bulk crystal, with 4 atomic layers. The lowest 2 are held at the bulk's places. Its pattern was then repeated in a wider cell. Here its cell has 88 Mo, Hf, 8 C, 4 O and 20 H in all, on 1.54 nm², which makes 0.65 of the added species per nm².", "definition": "A binding energy is the energy that takes one electron out of that atom's core shell, with the other electrons relaxed and the nuclei held, as in the main line of an X-ray photoelectron spectrum (XPS). It counts from the Fermi level. For a shift from a gas, the clean face's work function is added. A shift is this line less the other, so that a positive one is a higher binding energy. Its initial-state part is the change in the depth of the shell's Kohn–Sham level without a hole, and its final-state part is the rest, which is negative where the hole is better screened. Satellites, multiplets and vibrations are left out.", "method": "Plane-wave PAW DFT in VASP 6.6.1, in r²SCAN, RPBE and PBEsol, all on that one structure, with a cutoff of 450 eV, real-space projectors, Gaussian smearing of 0.15 eV, a shifted 3×3 mesh, and the Coulomb kernel cut off across the vacuum. The PAW files are Mo_sv, Hf_sv_GW, C, O and H. Each energy is the difference of two self-consistent total energies, with and without the hole (ΔSCF). The hole is spherical and has no spin, and the rest of the core is frozen. The runs have no spin. The electron goes to the Fermi level. Our own classical correction, for a charge and its mirror image with the calculated dipole, takes out the repulsion of the hole's periodic images. Charges are Bader's, from critic2, and count the hole's own. They're only a rough guide to a shift, since a hole makes its atom's basin swell, and the border between two atoms of one element moves easily. So a species' gain of Bader electrons overstates what the hole draws from the slab, most of all where its atom is bonded to the surface. A bond here is a distance within about 0.4 Å of the sum of two covalent radii.", "scale": "The calculation gives only differences, so each functional is made to match one measured line of each element, which no shift depends on: Hf 4f7/2 at 14.2 eV from the Fermi level in hafnium (as given by the X-Ray Data Booklet); O 1s at 539.9 eV in H2O gas (as given by Ozaki et al., 2016); C 1s at 290.84 eV in CH4 gas (as given by Wang and Chong, 2025); Mo 3d5/2 at 227.9 eV from the Fermi level in molybdenum (as given by the X-Ray Data Booklet).", "known_errors": "Our lab check was on faces of metals, clean and with atoms or small molecules. r²SCAN missed 19 measured shifts of the substrate's own top atoms by 0.07 eV on average, or 20% of their mean size (RPBE by 0.06 eV and PBEsol by 0.06 eV), and by 0.1 at most, and had the right sign in 15 of the 15 of 0.2 eV or more. It missed 34 binding energies by 0.20 eV on average, or 0.05% (RPBE by 0.26 eV and PBEsol by 0.27 eV), and by 0.7 at most. In a change of those from one species or surface to another it missed by 0.29 eV, or 23% of the changes' mean size. That met our own marks. It had no case like this one, with such a species on this sort of substrate, so these values' errors may be larger. A transition metal's own line in a compound is less sure: r²SCAN missed 6 measured shifts of Ti, Cr, Fe and Co between gases by 0.45 eV on average, or 18% (HSE06 by 0.30 eV). The scale of Hf is set in a metallic crystal, and carries over to other materials less well. On such scales r²SCAN's binding energies of gases were off from measurements by -0.1 to +0.1 eV for Sn, -1.2 to -0.3 eV for Ti, -1.1 to -0.3 eV for Cr, +0.3 to +0.4 eV for Fe and +0.2 to +0.9 eV for Co (at most 0.3%), and no other element was tested. A distance between such a line and another element's has that error too, and shifts between like compounds should be surer. On the molecules by which we chose the PAW files, r²SCAN's shifts differed on average from those of all-electron PySCF, whose whole core relaxes, by 0.04 eV for Hf (2%; 3 molecules; 0.25 eV in the final-state part alone), 0.03 eV for O (2%; 8 molecules; 0.05 eV in the final-state part alone), 0.05 eV for C (1%; 10 molecules; 0.03 eV in the final-state part alone) and 0.17 eV for Mo (3%; 4 molecules; 0.04 eV in the final-state part alone). In tests on Al, Cu or Ru, a line moved by 0.02 eV on average and 0.07 at most with the holes twice as far apart, at the same coverage (6 holes, in PBEsol); by 0.01 eV on average and 0.02 at most with a finer k-mesh (6 holes, in PBEsol); by 0.04 eV on average and 0.14 at most with a cutoff of 600 eV and exact projectors (6 holes, in r²SCAN). At the top of a tall species the holes' distance moved one by 0.11 eV. No thicker slab of a metal was tested. No shift of a surface species from a free molecule was checked against measurements, and such a one also has the error of the face's vacuum level. The lines are for this coverage, and include the field of the species in the other cells. In three PBEsol tests outside metals, a quarter of the coverage moved a line by 0.14 to 0.37 eV, or 14 to 27% of the species' change to the vacuum level. A line also depends on its structure: bonds 0.02 Å shorter moved one molecule's Hf 4f by 0.22 eV.", "substrate": {"about": "Its own lines are of a hole in a supercell of 64 atoms of the bulk crystal, at the slab's calculated lattice. The scales' crystals have lattices of their own, so even a pure metal's line can differ a little from the one that sets its scale.", "binding_energy_eV": {"Mo 3d5/2": {"r²SCAN": 227.9, "RPBE": 227.9, "PBEsol": 227.9}}, "clean_face's_work_function_eV": {"r²SCAN": 4.63, "RPBE": 4.45, "PBEsol": 4.74}, "work_function_with_the_species_in_r²SCAN_eV": 3.6}, "lines": [{"line": "Hf 4f7/2", "atom": "Hf1", "which_is": "Hf in Hf(OEt)4, bonded to 4 O, and to Mo of the surface", "atoms_like_it_with_itself": 1, "bond_lengths_ang": {"O": [1.92, 2.1, 2.12, 2.14], "surface Mo": [2.79]}, "height_over_the_clean_face's_outermost_heavy_atom_ang": 2.4, "binding_energy_eV": {"r²SCAN": 15.18, "RPBE": 15.1, "PBEsol": 15.0}, "shifts": [{"from": "free Hf(OEt)4's Hf bonded to 4 O", "eV": {"r²SCAN": -1.54, "RPBE": -1.52, "PBEsol": -1.29}, "initial-state_part_in_r²SCAN_eV": 1.39, "final-state_part_in_r²SCAN_eV": -2.93}], "in_r²SCAN": {"bader_charge_without_and_with_the_hole_e": [2.15, 1.83], "species'_gain_of_bader_electrons_with_the_hole": 1.15, "correction_for_the_hole's_images_already_included_eV": 0.0}}, {"line": "O 1s", "atom": "O2", "which_is": "O in Hf(OEt)4, bonded to C and Hf, and to Mo of the surface", "atoms_like_it_with_itself": 3, "bond_lengths_ang": {"C": [1.43], "Hf": [2.12], "surface Mo": [2.11]}, "height_over_the_clean_face's_outermost_heavy_atom_ang": 2.3, "binding_energy_eV": {"r²SCAN": 531.44, "RPBE": 531.44, "PBEsol": 531.59}, "shifts": [{"from": "free Hf(OEt)4's O bonded to C and Hf (the mean of 4 such atoms, at 536.63 eV in r²SCAN, which lie from 536.56 to 536.74)", "eV": {"r²SCAN": -0.56, "PBEsol": -0.41}, "initial-state_part_in_r²SCAN_eV": 1.9, "final-state_part_in_r²SCAN_eV": -2.46}], "in_r²SCAN": {"bader_charge_without_and_with_the_hole_e": [-1.22, -0.76], "species'_gain_of_bader_electrons_with_the_hole": 0.55, "range_of_the_like_atoms'_initial-state_shifts_from_this_one_eV": [-0.04, 0.14], "correction_for_the_hole's_images_already_included_eV": -0.01}}, {"line": "C 1s", "atom": "C3", "which_is": "C in Hf(OEt)4, bonded to 2 H, O and C", "atoms_like_it_with_itself": 4, "bond_lengths_ang": {"H": [1.1, 1.1], "O": [1.43], "C": [1.51]}, "height_over_the_clean_face's_outermost_heavy_atom_ang": 3.1, "binding_energy_eV": {"r²SCAN": 286.13, "RPBE": 286.09, "PBEsol": 286.05}, "shifts": [{"from": "free Hf(OEt)4's C bonded to 2 H, O and C", "eV": {"r²SCAN": -1.09, "RPBE": -1.21, "PBEsol": -1.06}, "initial-state_part_in_r²SCAN_eV": 1.23, "final-state_part_in_r²SCAN_eV": -2.32}], "in_r²SCAN": {"bader_charge_without_and_with_the_hole_e": [0.49, -0.59], "species'_gain_of_bader_electrons_with_the_hole": 0.52, "range_of_the_like_atoms'_initial-state_shifts_from_this_one_eV": [-0.15, 0.13], "correction_for_the_hole's_images_already_included_eV": -0.03}}, {"line": "O 1s", "atom": "O4", "which_is": "O in Hf(OEt)4, bonded to C and Hf", "atoms_like_it_with_itself": 1, "bond_lengths_ang": {"C": [1.4], "Hf": [1.92]}, "height_over_the_clean_face's_outermost_heavy_atom_ang": 4.0, "binding_energy_eV": {"r²SCAN": 531.38, "RPBE": 531.36, "PBEsol": 531.48}, "shifts": [{"from": "free Hf(OEt)4's O bonded to C and Hf (the mean of 4 such atoms, at 536.63 eV in r²SCAN, which lie from 536.56 to 536.74)", "eV": {"RPBE": -0.69, "PBEsol": -0.52}, "initial-state_part_in_r²SCAN_eV": 1.27, "final-state_part_in_r²SCAN_eV": -1.88}], "in_r²SCAN": {"bader_charge_without_and_with_the_hole_e": [-1.24, -0.72], "species'_gain_of_bader_electrons_with_the_hole": 0.66, "correction_for_the_hole's_images_already_included_eV": -0.06}}, {"line": "C 1s", "atom": "C5", "which_is": "C in Hf(OEt)4, bonded to 3 H and C", "atoms_like_it_with_itself": 1, "bond_lengths_ang": {"H": [1.09, 1.09, 1.09], "C": [1.52]}, "height_over_the_clean_face's_outermost_heavy_atom_ang": 4.1, "doubt": "The hole draws much of an electron from the slab, although it lies over 4 Å above the surface. That state may be weak in a spectrum, whose main line would then lie higher.", "binding_energy_eV": {"r²SCAN": 284.87, "RPBE": 284.93, "PBEsol": 284.83}, "shifts": [{"from": "free Hf(OEt)4's C bonded to 3 H and C (the one at 290.43 eV in r²SCAN, 1.52 Å from its heavy neighbour)", "eV": {"r²SCAN": -0.92, "RPBE": -1.01, "PBEsol": -0.88}, "initial-state_part_in_r²SCAN_eV": 0.8, "final-state_part_in_r²SCAN_eV": -1.72}], "in_r²SCAN": {"bader_charge_without_and_with_the_hole_e": [0.05, -1.11], "species'_gain_of_bader_electrons_with_the_hole": 0.43, "correction_for_the_hole's_images_already_included_eV": -0.09}}, {"line": "C 1s", "atom": "C6", "which_is": "C in Hf(OEt)4, bonded to 3 H and C", "atoms_like_it_with_itself": 3, "bond_lengths_ang": {"H": [1.09, 1.09, 1.09], "C": [1.51]}, "height_over_the_clean_face's_outermost_heavy_atom_ang": 4.5, "doubt": "The hole draws much of an electron from the slab, although it lies over 4 Å above the surface. That state may be weak in a spectrum, whose main line would then lie higher.", "binding_energy_eV": {"r²SCAN": 285.37, "RPBE": 285.42, "PBEsol": 285.31}, "shifts": [{"from": "free Hf(OEt)4's C bonded to 3 H and C", "eV": {"r²SCAN": -0.36, "RPBE": -0.44, "PBEsol": -0.33}, "initial-state_part_in_r²SCAN_eV": 1.24, "final-state_part_in_r²SCAN_eV": -1.6}], "in_r²SCAN": {"bader_charge_without_and_with_the_hole_e": [0.01, -1.09], "species'_gain_of_bader_electrons_with_the_hole": 0.49, "range_of_the_like_atoms'_initial-state_shifts_from_this_one_eV": [-0.01, 0.21], "correction_for_the_hole's_images_already_included_eV": -0.12}}, {"line": "Mo 3d5/2", "atom": "Mo7", "which_is": "surface Mo bonded to 10 Mo, and to O of the species", "atoms_like_it_with_itself": 3, "bond_lengths_ang": {"Mo": "2.71 to 3.22", "species O": [2.14]}, "height_over_the_clean_face's_outermost_heavy_atom_ang": 0.2, "binding_energy_eV": {"r²SCAN": 227.96, "RPBE": 227.93, "PBEsol": 227.94}, "shifts": [{"from": "the substrate's own line", "eV": {"r²SCAN": 0.07, "RPBE": 0.03, "PBEsol": 0.04}, "initial-state_part_in_r²SCAN_eV": 0.23, "final-state_part_in_r²SCAN_eV": -0.16}], "in_r²SCAN": {"bader_charge_without_and_with_the_hole_e": [0.29, -0.16], "range_of_the_like_atoms'_initial-state_shifts_from_this_one_eV": [-0.16, 0.04], "correction_for_the_hole's_images_already_included_eV": 0.0}}, {"line": "Mo 3d5/2", "atom": "Mo8", "which_is": "surface Mo bonded to 10 Mo, and to Hf of the species", "atoms_like_it_with_itself": 1, "bond_lengths_ang": {"Mo": "2.60 to 3.27", "species Hf": [2.79]}, "height_over_the_clean_face's_outermost_heavy_atom_ang": -0.1, "binding_energy_eV": {"r²SCAN": 227.37, "RPBE": 227.39, "PBEsol": 227.4}, "shifts": [{"from": "the substrate's own line", "eV": {"r²SCAN": -0.53, "RPBE": -0.5, "PBEsol": -0.5}, "initial-state_part_in_r²SCAN_eV": -0.49, "final-state_part_in_r²SCAN_eV": -0.04}], "in_r²SCAN": {"bader_charge_without_and_with_the_hole_e": [-0.32, -0.78], "correction_for_the_hole's_images_already_included_eV": 0.0}}], "agreement_of_the_functionals": {"shifts_whose_sign_they_agree_on": 7, "shifts_whose_sign_they_disagree_on": 0, "other_shifts_within_0.1_eV_of_zero_in_one_or_more": 1, "their_mean_span": "0.14 eV, or 19% of the shifts' mean size"}, "clean_face's_top_atoms'_binding_energies_in_r²SCAN_eV": ["Mo bonded to 10 Mo, 0.0 Å deep: 227.71", "Mo bonded to 14 Mo, 2.1 Å deep: 228.03"], "structure": {"about": "In Å, with z along the outward normal. The atoms with lines are numbered, and the rest of the species and the slab's nearest atoms follow.", "cell_ang": [[12.963, 0.0, 0.0], [-6.1, 11.862, 0.0], [0.0, 0.0, 23.0]], "atoms": ["Hf1 0.00 0.00 0.00", "O2 -1.12 -1.80 -0.14", "C3 -1.04 -2.95 0.69", "O4 -0.77 0.83 1.55", "C5 -2.58 2.43 1.69", "C6 -1.41 -2.60 2.12", "Mo7 1.79 1.36 -2.27", "Mo8 -0.90 0.83 -2.51", "C 2.30 2.26 2.01", "C 1.77 2.53 0.62", "O 1.68 1.32 -0.13", "H 2.42 3.20 2.55", "H 1.61 1.62 2.57", "H 3.27 1.77 1.96", "H 0.79 3.02 0.66", "H 2.46 3.21 0.09", "C -1.54 1.62 2.42", "H -3.26 1.77 1.13", "H -2.11 3.10 0.97", "H -3.17 3.02 2.39", "H -2.01 0.95 3.16", "H -0.86 2.28 2.98", "H -0.73 -1.85 2.53", "H -2.42 -2.19 2.15", "H -1.37 -3.49 2.74", "H -1.74 -3.71 0.29", "H -0.03 -3.37 0.63", "C 2.42 -1.61 2.03", "C 2.74 -1.52 0.56", "O 1.56 -1.39 -0.22", "H 1.88 -0.72 2.38", "H 1.80 -2.49 2.24", "H 3.34 -1.69 2.62", "H 3.39 -0.65 0.36", "H 3.27 -2.42 0.22", "Mo -1.26 -1.89 -2.25", "Mo 1.49 -1.40 -2.34", "Mo -2.02 1.89 -4.60", "Mo 0.30 -0.30 -4.55", "Mo 2.20 4.03 -2.42", "Mo -0.49 3.50 -2.42", "Mo -3.53 0.26 -2.40", "Mo 0.67 2.41 -4.57", "Mo 4.51 1.87 -2.44", "Mo 2.95 0.24 -4.55", "Mo -1.61 -4.62 -2.43", "Mo 4.15 -0.82 -2.44", "Mo 3.75 -3.55 -2.46", "Mo -2.38 -0.82 -4.57", "Mo -3.13 2.94 -2.45", "Mo 3.33 2.93 -4.55", "Mo 1.06 -4.09 -2.44"]}, "run_times": ["the ground state of a slab in VASP, in PBEsol and then RPBE and then r²SCAN (121 atoms): 9,110 s on 16 vCPUs (AMD EPYC).", "a core hole of a slab in VASP, in PBEsol and then RPBE and then r²SCAN, 8 runs (121 atoms): 5,350 to 15,790 s each on 16 vCPUs (AMD EPYC, Intel Xeon)."]}